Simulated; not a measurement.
{"formula": "LuRhIn5", "space_group": "P4/mmm", "property": "orbital make-up of the electronic states", "method": {"name": "r²SCAN, with Löwdin's projections of the states", "program": "our DFT code", "known_error": "In our tests on 61 crystals, our DFT code and VASP agreed within 0.05 eV on a centre and 1 point on a share nine times in ten, but another choice of orbitals often changes a share by 10 to 60% of itself, and typically moves a centre by 0.1 eV, or by 0.3 for an early metal's d and 0.7 for a metal's p."}, "notes": ["Our DFT code projects the states on free atoms' orbitals, made orthogonal by Löwdin's method, and our own script averages over energy, so counts and shares are approximate.", "A shell's centre is the mean energy of the middle 80% of its filled states, over all its element's atoms, and its marks are the means around their 10% and 90% points. Its count includes its share of the bonds, so a formally empty shell has one too.", "Energies are from the Fermi level, and states are counted down to −12 eV, or −17 for Lu 5d, In 5s and In 5p. A shell may have gaps between its marks, so its centre is a mean and needn't be a level. Weight in a distant band can pull a mark far out, and the centre too.", "Densities of states are of both spins, and are converged to about 5%, except beside narrow peaks and in dips. Those at the Fermi level are averaged over about 0.1 eV, so beside a steep edge they take in its tail.", "The rest of the states lies in shells that aren't named, such as most elements' outer s, or in no orbital, as between the atoms. Most metals' empty p shells aren't projected on, so their neighbours' counts and shares take in part of that weight.", "The d shell of Lu is wide enough to take in part of the neighbours' states, so its weight in the filled states and at the Fermi level can be too high.", "r²SCAN puts Lu's filled 4f levels too high, so their centre is too shallow.", "These states are calculated without spin–orbit coupling, which would split In 5p and Lu 4f."], "structure": {"cell": {"a": 4.605, "c": 7.369}, "sites": [["Lu", "1a", 0, 0, 0], ["Rh", "1b", 0, 0, 0.5], ["In", "1c", 0.5, 0.5, 0], ["In", "4i", 0, 0.5, 0.2986]], "relaxed_in": "r²SCAN", "starting_structure": "a calculated one from the Open Quantum Materials Database"}, "values": {"filled_shells": {"Lu 5d": {"electrons_per_atom": 2.5, "centre_eV": -2.66, "lower_mark_eV": -6.7, "upper_mark_eV": -0.5}, "Lu 4f": {"electrons_per_atom": 14.0, "centre_eV": -5.61, "lower_mark_eV": -5.7, "upper_mark_eV": -5.6}, "Rh 4d": {"electrons_per_atom": 8.5, "centre_eV": -2.59, "lower_mark_eV": -4.2, "upper_mark_eV": -1.2}, "In 5s": {"electrons_per_atom": 1.0, "centre_eV": -6.04, "lower_mark_eV": -8.9, "upper_mark_eV": -2.4}, "In 5p": {"electrons_per_atom": 2.0, "centre_eV": -3.54, "lower_mark_eV": -7.7, "upper_mark_eV": -0.8}}, "states_at_the_fermi_level_per_eV_per_atom": 0.31, "mean_states_per_eV_per_atom_in_ranges_from_the_fermi_level": {"−1.5 to 0 eV": 0.41, "−0.3 to 0 eV": 0.31, "0 to 0.3 eV": 0.29, "0 to 1.5 eV": 0.39}, "shares_at_the_fermi_level_percent": {"In 5p": 48, "Lu 5d": 19, "Rh 4d": 16, "In 5s": 12, "the rest": 4}, "states_at_the_fermi_level_per_eV_per_atom_of_its_element": {"Lu 5d": 0.42, "Lu 4f": 0.002, "Rh 4d": 0.35, "In 5s": 0.051, "In 5p": 0.21}}, "ground_state": {"method": "r²SCAN", "program": "our DFT code", "energy_above_hull_meV_per_atom": 0, "magnetic_order": "none"}, "notes_on_the_results": {"notes": ["Within 1.5 eV of the Fermi level the density of states, per eV and atom and averaged over about 0.1 eV, is highest (0.69) at the lower end of that range. Within 1.5 eV of the Fermi level it is lowest (0.28) at +0.15 eV."]}, "run_times": {"this_property": ["Our DFT code, r²SCAN single point with density of states (7 atoms, 320 k-points, 1,764-point k-mesh for the density of states): 74 s on 4 vCPUs (Intel Xeon)."]}}